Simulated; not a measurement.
{"formula": "Cd2(SO4)(OH)2", "space_group": "C2/c", "property": "band gap under pressure", "method": {"name": "r²SCAN, from cells of slightly less and more volume with the shape and atoms relaxed, at 0 K", "program": "dft", "known_error": "In our tests of r²SCAN on nine mostly stiff crystals without moments, the gap's dE/d ln V was on average 1.0 eV from the measured one and its dE/dP 7 meV per GPa, though a soft crystal's error per GPa can be many times that."}, "notes": ["The remaining notes are on the crystal's structure and ground state.", "The gap in r²SCAN is typically 20 to 30% too narrow, by our tests."], "structure": {"cell": {"a": 11.602, "b": 7.753, "c": 6.485, "beta": 116.74}, "sites": [["Cd", "8f", 0.2487, 0.0974, 0.1866], ["H", "8f", 0.0904, 0.1398, 0.6931], ["S", "4e", 0, 0.3132, 0.25], ["O", "8f", 0.0417, 0.2056, 0.108], ["O", "8f", 0.1093, 0.4248, 0.4058], ["O", "8f", 0.1816, 0.1335, 0.7995]], "relaxed_in": "r²SCAN", "starting_structure": "a calculated one from the Materials Project"}, "values": {"gap_slope_with_pressure_meV_per_GPa": 37.5, "gap_slope_with_log_volume_eV": -2.72, "least_direct_gap_slope_with_log_volume_eV": -2.85, "hydrostatic_bulk_modulus_GPa": 72.5}, "ground_state": {"method": "r²SCAN", "program": "dft", "energy_above_hull_meV_per_atom": 0, "band_gap_eV": 3.37, "magnetic_order": "none"}, "notes_on_the_results": {"notes": ["With 2% less and more volume (steps of 0.02 in ln V), and the shape and atoms relaxed, the pressure changes by +1.52 and −1.38 GPa, which is a bulk modulus of 72.5 GPa. Each 1% of volume changes a by 0.32%, b by 0.38% and c by 0.39%, and the angles too.", "The r²SCAN gap changes by +52 meV when squeezed and by −57 meV when stretched, so dE/d ln V is −2.72 eV and dE/dP is 37.5 meV per GPa.", "The least direct gap changes by +54 meV when squeezed and by −60 meV when stretched, so its dE/d ln V is −2.85 eV and its dE/dP is 39.3 meV per GPa."]}, "run_times": {"this_property": ["r²SCAN relaxation in a fixed cell, 7 runs (22 atoms, 150 k-points): from 14 s (2 steps) to 28 s (6 steps) on 16 vCPUs (AMD EPYC), summing to 2.6 min.", "r²SCAN single point with band energies, 3 runs (22 atoms, 36 k-points, bands at 59 k-points): 9 to 11 s each on 16 vCPUs (AMD EPYC), summing to 30 s.", "Together these used 50 vCPU-minutes."]}}